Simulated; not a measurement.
{"formula": "Li2MgTi9O20", "space_group": "Pm", "property": "relaxed structure and formation energy", "method": {"name": "r²SCAN", "program": "dft", "known_error": "On oxides and halides in our tests, it missed measured formation enthalpies by 0.07 eV per atom and volumes by 1% on average. Its competing phases and elements may have used any of our builds. Put on one zero, their energies agreed within 0.13 meV per atom in nine of ten, but about one magnetic run in fifty ended in another state."}, "notes": ["A learned potential took the relaxation's first steps, and DFT finished it. No distortion of lower symmetry was looked for, except any that an order of spins or orbitals brings, so the crystal may be unstable against one.", "The hull is built from a list of measured and predicted phases of these elements, in the same method. Most of those were relaxed by a learned potential and then loosely by DFT, which in a few left the potential's cell as it was.", "In our tests the cohesive energies of 22 transition metals missed by 0.4 eV per atom on average, and a compound carries its elements' errors in proportion.", "A label such as Li1 counts that element's sites, in the structure's order.", "The formation energy is relative to bcc Li, hcp Mg, ω-Ti (lower in r²SCAN than its usual form) and O₂ molecules.", "Our list of phases has no other structure of this formula, so none was compared.", "The relaxed crystal is itself among the listed phases, one from the Materials Project.", "In a wide-gap oxide of Ti, V, Nb, Ta, Mo or W, the gap in r²SCAN is typically 0 to 15% below the measured edge of absorption, by our tests."], "caution": "Some of these results are doubtful; see the notes after them.", "structure": {"cell": {"a": 5.186, "b": 9.951, "c": 7.407, "beta": 109.87}, "sites": [["Li", "1a", 0, 0, 0], ["Li", "1b", 0.0578, 0.5, 0.3093], ["Mg", "1a", 0.4765, 0, 0.4971], ["Ti", "1b", 0.5732, 0.5, 0.8024], ["Ti", "2c", 0.0816, 0.3109, 0.975], ["Ti", "2c", 0.4847, 0.1789, 0.8335], ["Ti", "2c", 0.5793, 0.3153, 0.4627], ["Ti", "2c", 0.9762, 0.1822, 0.3333], ["O", "1a", 0.093, 0, 0.295], ["O", "1a", 0.5982, 0, 0.7944], ["O", "1b", 0.458, 0.5, 0.5311], ["O", "1b", 0.9257, 0.5, 0.9943], ["O", "2c", 0.2098, 0.1417, 0.923], ["O", "2c", 0.2554, 0.3154, 0.2411], ["O", "2c", 0.3069, 0.1883, 0.5577], ["O", "2c", 0.3509, 0.3716, 0.8744], ["O", "2c", 0.7056, 0.1361, 0.425], ["O", "2c", 0.7427, 0.3165, 0.7464], ["O", "2c", 0.8059, 0.1987, 0.0588], ["O", "2c", 0.8486, 0.3627, 0.3818]], "relaxed_in": "r²SCAN", "before_relaxation": {"source": "a calculated one from the Materials Project", "space_group": "Pm", "cell": {"a": 5.242, "b": 10.076, "c": 7.474, "beta": 109.94}, "sites": [["Li", "1a", 0, 0, 0], ["Li", "1b", 0.0712, 0.5, 0.3058], ["Mg", "1a", 0.4879, 0, 0.497], ["Ti", "1b", 0.5844, 0.5, 0.8029], ["Ti", "2c", 0.0921, 0.31, 0.9736], ["Ti", "2c", 0.4945, 0.179, 0.8326], ["Ti", "2c", 0.5893, 0.3155, 0.4617], ["Ti", "2c", 0.9868, 0.182, 0.333], ["O", "1a", 0.1031, 0, 0.2965], ["O", "1a", 0.6047, 0, 0.7928], ["O", "1b", 0.4691, 0.5, 0.531], ["O", "1b", 0.9359, 0.5, 0.9934], ["O", "2c", 0.2193, 0.1415, 0.9215], ["O", "2c", 0.2649, 0.3145, 0.2403], ["O", "2c", 0.3156, 0.1886, 0.5574], ["O", "2c", 0.3616, 0.3719, 0.8761], ["O", "2c", 0.7171, 0.1365, 0.426], ["O", "2c", 0.7521, 0.3166, 0.7462], ["O", "2c", 0.8158, 0.1966, 0.0579], ["O", "2c", 0.8554, 0.3627, 0.3781]]}}, "values": {"formation_energy_eV_per_atom": -3.227, "energy_above_hull_meV_per_atom": 1, "cohesive_energy_eV_per_atom": 6.47, "band_gap_eV": 3.25, "density_g_per_cm3": 3.64, "volume_Å3_per_atom": 11.23, "magnetic_order": "none", "dimensions_of_bonding": 3, "is_polar": true, "nearest_neighbours_Å": {"Ti–O": 1.76, "Li–O": 1.93, "Mg–O": 1.99}, "neighbours": {"Li1": "6 O at 1.98 to 2.33 Å", "Li2": "6 O (2 at 1.93 and 4 at 2.17 to 2.24 Å, the nearest two 90° apart)", "Mg": "6 O at 1.99 to 2.18 Å", "Ti1, Ti2, Ti3 and Ti4": "6 O at 1.76 to 2.18 Å", "Ti5": "6 O (5 at 1.81 to 1.99 and 1 at 2.23 Å) [TiO₆ octahedron, uneven bonds, angles 75 to 106°]", "O1 and O2": "2 Ti at 1.93 to 1.96 Å, 1 Mg at 2.04 to 2.07 Å and 1 Li at 2.07 to 2.12 Å", "O3 and O4": "3 Ti at 1.89 to 2.07 Å and 1 Li at 2.17 to 2.20 Å", "O5": "2 Ti at 1.80 and 1.90 Å and 1 Li at 1.98 Å", "O6": "3 Ti (1 at 1.87, 1 at 1.91 and 1 at 2.23 Å, the nearest two 151° apart) and 1 Li at 2.24 Å", "O7": "3 Ti (2 at 1.94 and 1 at 2.18 Å, the nearest two 150° apart) and 1 Mg at 2.18 Å", "O8": "3 Ti (1 at 1.89, 1 at 1.91 and 1 at 2.10 Å)", "O9": "2 Ti at 1.81 and 1.95 Å and 1 Mg at 1.99 Å", "O10": "4 Ti (2 at 1.98, 1 at 2.13 and 1 at 2.16 Å)", "O11": "3 Ti (2 at 1.93 and 1 at 2.07 Å) and 1 Li at 2.33 Å", "O12": "2 Ti at 1.76 and 1.99 Å and 1 Li at 1.93 Å"}, "shortest_distances_of_other_pairs_Å": {"Ti–Ti": 2.87, "Mg–Ti": 3.05, "Li–Ti": 3.1, "Li–Mg": 3.67}, "lowest_mixture_of_other_formulas": [{"formula": "TiO2", "space_group": "I4_1/amd", "share_of_atoms": 0.562, "formation_energy_eV_per_atom": -3.326, "structure_is_from": "the Materials Project"}, {"formula": "MgTi2O5", "space_group": "Cmcm", "share_of_atoms": 0.25, "formation_energy_eV_per_atom": -3.275, "structure_is_from": "the Materials Project"}, {"formula": "Li2TiO3", "space_group": "C2/c", "share_of_atoms": 0.188, "formation_energy_eV_per_atom": -2.871, "structure_is_from": "the Materials Project"}], "energy_above_that_mixture_meV_per_atom": 1}, "notes_on_the_results": {"notes": ["Through its 6 O, Li1 shares edges with 6 Ti, and corners with 2 Mg and 2 Ti. Through its 6 O, Li2 shares edges with 6 Ti, and corners with 4 Ti. Through its 6 O, Mg shares edges with 6 Ti, and corners with 2 Li and 2 Ti. Through its 6 O, each Ti shares edges with 0 to 2 Li, 0 to 1 Mg and 3 to 6 Ti, and corners with 0 to 2 Li, 0 to 1 Mg and 2 to 4 Ti (Ti–O–Ti 126 to 157°).", "The TiO₂ in the mixture lies 14 meV per atom below its usual form, which is in space group P4_2/mnm (COD 9001681).", "No moments survive from a start with parallel spins.", "Whether the band gap is direct is left open, since the calculated cell is nearly 2 copies of a smaller one, whose bands it folds together."]}, "run_times": {"relaxation_and_ground_state": ["The learned potential PET-MAD, first guess at the structure, which DFT may not use (32 atoms): 22 s on 4 vCPUs (AMD EPYC).", "r²SCAN single point, 2 runs (32 atoms): 16 s (120 k-points) and 27 s (36 k-points, spin-polarised) on 16 vCPUs (Intel Xeon).", "r²SCAN relaxation (32 atoms, 36 k-points, 6 steps): 12 s on 16 vCPUs (AMD EPYC).", "r²SCAN single point with band energies, 3 runs (32 atoms, 36 k-points): from 20 s (bands at 9 k-points) to 56 s (bands at 78 k-points) on 16 vCPUs (Intel Xeon), summing to 1.7 min.", "Together these used 43 vCPU-minutes."]}}